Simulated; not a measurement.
{"formula": "TiO2", "space_group": "P4_2/mnm", "property": "point defect", "of": {"defect": "interstitial Ar"}, "method": {"name": "r²SCAN supercell at one k-point, searched from several starting structures in PBEsol, relaxed in VASP, given its energies by single points in our DFT code, corrected for its size, and set against HSE06's band edges, with VASP's changes of energy in a larger supercell of 192 atoms", "program": "VASP 6.6.1 for the supercells' structures, with our DFT code for their energies, our DFT code for the band edges and the permittivity, and pydefect 0.10.1 for the correction", "known_error": "This sort of defect wasn't checked systematically, but donors' levels deeper than 0.1 eV were 0.4 eV from measured ones on average, and anion vacancies' 0.6 eV; formation energies were 0.5 eV off for Schottky and Frenkel pairs, nearly all in halides, and a like calculation of neutral oxygen vacancies was 0.8 eV off; those tests had no larger supercell. All those tests but the oxygen vacancies' had VASP's energies for the supercells, and not our DFT code's. The cells weren't relaxed again in our DFT code, which would usually change the energies only slightly."}, "notes": ["Charges from +2 to −2 were calculated, in a supercell of 78 atoms whose images lie 9.7 Å apart. There, at one mean-value k-point, away from Γ, VASP relaxed 14 defect structures with PBEsol, and then, with r²SCAN, the best at each charge that the defect held. A relaxation stops, often at its first step in the second functional, once it is predicted to gain under 4 meV more in the first or 8 meV in the second, and that gain is counted. One that runs out of steps may have up to 50 meV left. The size correction (after Kumagai and Oba) uses a static permittivity of over 200.", "The remaining notes are on the crystal's structure and ground state.", "A real form can lie above another if it is made at high pressure or temperature. DFT can also misrank two forms, as r²SCAN puts rutile above anatase, and hcp Co above bcc.", "The gap in r²SCAN is typically 20 to 30% too narrow, by our tests."], "caution": "Some of these results are doubtful; see the notes after them.", "values": {"host_band_gap_eV": 3.38, "stable_charges": [2, 0], "further_charges_may_be_stable": true, "transition_levels": [{"charges": "+2/0", "above_valence_band_eV": 1.88, "below_conduction_band_eV": 1.5}], "formation_energy_with_fermi_level_at_valence_band_top_eV": {"+2": 3.08, "0": 6.85}, "formation_energy_with_fermi_level_in_mid_gap_eV": 6.46, "growth_for_these_energies": {"favours_the_defect": "most", "chemical_potentials_from_elements_at_0_K_eV": {"Ar": 0.0}, "in_equilibrium_with": ["elemental Ar"]}}, "structure": {"cell": {"a": 4.597, "c": 2.954}, "sites": [["Ti", "2a", 0, 0, 0], ["O", "4f", 0.3046, 0.3046, 0]], "relaxed_in": "r²SCAN", "starting_structure": "a measured one from the Crystallography Open Database"}, "ground_state": {"method": "r²SCAN", "program": "our DFT code", "energy_above_hull_meV_per_atom": 14, "magnetic_order": "none"}, "notes_on_the_results": {"notes": ["Where this defect is positive, the Ar atom itself probably stays neutral, and the carriers lie mostly on the host's atoms, so those levels aren't Ar's own. It wasn't tested whether the same distortion would hold them without the Ar, and no barrier to it was calculated.", "Aligned by the mean electrostatic potential, HSE06's valence-band top lies 0.62 eV below r²SCAN's, and its conduction-band bottom 0.57 eV above r²SCAN's, whose gap is 2.19 eV with the supercell's settings. Unless it is said below, a deep level stays put while those edges move, so its depth changes by that edge's shift.", "The formation energies and levels are from single points in our DFT code with r²SCAN, at the same k-point, on the structures that VASP relaxed: the perfect cell's and the defect's at charges of +2 and 0. The elements' energies are our DFT code's too, as the chemical potentials are. The structures, the spins, the orbitals that decide which states count and the changes in the larger supercell are VASP's. So are r²SCAN's own gap and band edges above.", "With r²SCAN, VASP also relaxed the states that are stable or nearly so in a larger supercell, of 192 atoms whose images lie 13.0 Å apart, and corrected them likewise. That changed their energies by +0.08 eV at +2 and +0.14 eV at 0. The results include those changes, while the structures and any other state's energy are the first cell's. Counting from the valence-band top, the first cell alone gave (+2/0) unsettled at 1.85 eV.", "The level (+2/0) is where those two charges cross, but the charge +1 may be stable between them, since its electron might trap itself in so polar a crystal, and no distortion that would trap it was calculated. The charge of 0 may not be stable at all, since the state at a charge of +1 may lie lower.", "At a charge of 0, it has 8 O at 2.36 to 2.86 Å and 2 Ti at 2.82 to 2.85 Å, and one Ti atom has moved 1.8 Å away from it. At a charge of +2, it has 10 O at 2.52 to 2.98 Å and 2 Ti at 2.54 to 2.60 Å, and one O atom has moved 2.1 Å away from it.", "These further numbers aren't settled. With a calculated band mass of 0.9 free-electron masses, a hydrogen-like model would bind the electron at a charge of +1 by under 0.01 eV.", "Only its likeliest places were calculated, so a lower one may have been missed. At a charge of +2 it has pushed one O so far that it may have taken that atom's site, and left that atom as the interstitial. The two may then cost less apart. Only the nearest neighbours are listed, so longer bonds may be left out. In such a compound of Ti, HSE06's gap may be too wide as well as too narrow, and the levels' depths err with it. The edges' error also passes into the formation energies of charged states, and of those with a shallow or localised carrier.", "This defect has settled charges or levels only in r²SCAN, so no other functional confirms them.", "The remaining notes are on the crystal's structure and ground state.", "The crystal lies 14 meV per atom above another structure of this formula, a measured one (COD 7206075) in space group I4_1/amd."]}, "run_times": {"this_property": ["Our DFT code, r²SCAN single point, 4 runs: from 5 s (6 atoms, 144 k-points) to 23 s (79 atoms, 1 k-point, charged cell) on 4 vCPUs, summing to 60 s.", "Our DFT code, HSE06 single point with band energies (6 atoms, 200 k-points, bands at 3 k-points): 17 s on 16 vCPUs (AMD EPYC).", "Our DFT code, r²SCAN single point with band energies (6 atoms, 490 k-points, bands at 4 k-points): 9 s on 4 vCPUs (Intel Xeon).", "Our DFT code, r²SCAN DFPT Γ-point phonons, permittivity and Born charges with their ground state (6 atoms, 216 k-points, further k-points of its own for the field's response): 23 s on 4 vCPUs (AMD EPYC).", "Our DFT code, r²SCAN DFPT Γ-point phonons with their ground state (6 atoms, 882 k-points): 14 s on 16 vCPUs (AMD EPYC).", "pydefect, finite-size charge corrections, 14 runs: 2 to 3 s each on 4 vCPUs (AMD EPYC), summing to 31 s.", "Its runs, timed or not, include those on the perfect crystal, and any on an element, but not those behind its hull of competing phases."]}}